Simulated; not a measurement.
{"formula": "Ag2Ga3Al3", "space_group": "C2/m", "property": "relaxed structure and formation energy", "method": {"name": "r²SCAN", "program": "dft", "known_error": "On alloys and other crystals with few anions or none in our tests, it missed measured formation enthalpies by 0.05 eV per atom and volumes by 1.5% on average. Its competing phases and elements may have used any of our builds. Put on one zero, their energies agreed within 0.13 meV per atom in nine of ten, but about one magnetic run in fifty ended in another state."}, "notes": ["The hull is built from a list of measured and predicted phases of these elements, in the same method. Most of those were relaxed by a learned potential and then loosely by DFT, which in a few left the potential's cell as it was.", "In our tests the cohesive energies of 22 transition metals missed by 0.4 eV per atom on average, and a compound carries its elements' errors in proportion.", "The states at the Fermi level are averaged over about 0.1 eV.", "A label such as Ga1 counts that element's sites, in the structure's order.", "The formation energy is relative to fcc Ag, α-Ga and fcc Al.", "Our list of phases has no other structure of this formula, so none was compared."], "values": {"formation_energy_eV_per_atom": 0.123, "energy_above_hull_meV_per_atom": 145, "cohesive_energy_eV_per_atom": 3.01, "band_gap_eV": 0.0, "states_at_fermi_level_per_eV_per_atom": 0.32, "unenhanced_sommerfeld_coefficient_mJ_per_K2_per_mol_of_atoms": 0.75, "density_g_per_cm3": 6.04, "volume_Å3_per_atom": 17.37, "magnetic_order": "none", "dimensions_of_bonding": 3, "is_polar": false, "nearest_neighbours_Å": {"Ag–Al": 2.61, "Ga–Ga": 2.63, "Al–Al": 2.64}, "neighbours": {"Ag": "5 Al at 2.61 to 3.03 Å, 5 Ga at 2.74 to 3.14 Å and 2 Ag at 3.18 Å [distorted anticuboctahedron]", "Ga1": "4 Ga (2 at 2.63 and 2 at 3.31 Å), 2 Ag at 2.74 Å and 4 Al at 2.79 Å", "Ga2": "3 Ga (1 at 2.63, 1 at 2.71 and 1 at 3.31 Å), 5 Al (1 at 2.68, 2 at 2.81 and 2 at 3.33 Å) and 4 Ag (2 at 2.83, 1 at 2.87 and 1 at 3.14 Å) [distorted anticuboctahedron]", "Al1": "2 Ag at 2.61 Å, 4 Ga at 2.81 Å and 4 Al (2 at 2.93 and 2 at 3.02 Å)", "Al2": "3 Al (1 at 2.64, 1 at 2.93 and 1 at 3.02 Å), 5 Ga (1 at 2.68, 2 at 2.79 and 2 at 3.33 Å) and 4 Ag (2 at 2.88, 1 at 2.90 and 1 at 3.03 Å) [distorted anticuboctahedron]"}, "lowest_mixture_of_other_formulas": [{"formula": "AgAl", "space_group": "Pmmn", "share_of_atoms": 0.5, "formation_energy_eV_per_atom": -0.043, "structure_is_from": "Alexandria"}, {"formula": "Ga", "share_of_atoms": 0.375}, {"formula": "Al", "share_of_atoms": 0.125}], "energy_above_that_mixture_meV_per_atom": 145}, "structure": {"cell": {"a": 11.509, "b": 4.92, "c": 5.336, "beta": 113.1}, "sites": [["Ag", "4i", 0.2539, 0, 0.3146], ["Ga", "2a", 0, 0, 0], ["Ga", "4i", 0.1229, 0, 0.6748], ["Al", "2d", 0, 0.5, 0.5], ["Al", "4i", 0.3755, 0, 0.9039]], "relaxed_in": "r²SCAN", "before_relaxation": {"source": "a calculated one from the Alexandria database", "space_group": "C2/m", "cell": {"a": 11.519, "b": 5.153, "c": 5.173, "beta": 110.42}, "sites": [["Ag", "4i", 0.254, 0, 0.284], ["Ga", "2a", 0, 0, 0], ["Ga", "4i", 0.123, 0, 0.6469], ["Al", "2d", 0, 0.5, 0.5], ["Al", "4i", 0.3753, 0, 0.8962]]}}, "notes_on_the_results": {"notes": ["DFT reaches this structure both by itself and after a learned potential has taken the relaxation's first steps. No distortion of lower symmetry was looked for, except any that an order of spins or orbitals brings, so the crystal may be unstable against one.", "No moments survive from a start with parallel spins."]}, "run_times": {"relaxation_and_ground_state": ["The learned potential PET-MAD, first guess at the structure, which DFT may not use (8 atoms): 17 s on 4 vCPUs (AMD EPYC).", "r²SCAN single point, 4 runs (8 atoms): from 12 s (245 k-points, light settings) to 23 s (245 k-points, spin-polarised, light settings) on 4 vCPUs (Intel Xeon), summing to 70 s.", "r²SCAN single point (8 atoms, 640 k-points): 10 s on 16 vCPUs (Intel Xeon).", "r²SCAN relaxation, 2 runs (8 atoms): 18 s (288 k-points, 10 steps) and 26 s (640 k-points, 6 steps) on 16 vCPUs (Intel Xeon).", "r²SCAN relaxation (8 atoms, 120 k-points, 6 steps): 17 s on 4 vCPUs (Intel Xeon).", "r²SCAN single point with band energies (8 atoms, 360 k-points, bands at 468 k-points): 12 s on 16 vCPUs (Intel Xeon).", "Together these used 25 vCPU-minutes."]}}